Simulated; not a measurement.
{"formula": "CuAlGe2S6", "space_group": "C2/c", "property": "refractive index and optical absorption", "method": {"name": "r²SCAN by independent particles, moved to HSE06's gap, without excitons, local fields, phonons or spin–orbit coupling", "program": "dft", "known_error": "In our tests on 54 crystals with direct gaps over 1.2 eV, it missed the refractive index measured below the gap by 3% on average, while Abbe numbers were about a quarter too high, and absorption near the edge was often only half the measured."}, "notes": ["The onsets share the error of HSE06's gap. In our tests on 80 compounds of Cu or Ag, HSE06 missed the measured gap by 0.35 eV on average, and was usually too narrow.", "The remaining notes are on the crystal's structure and ground state.", "r²SCAN puts Cu's and Ag's filled d levels too high, so such a compound's gap is typically 0.6 to 1.1 eV too narrow, and can close."], "structure": {"cell": {"a": 12.446, "b": 12.949, "c": 6.071, "beta": 115.03}, "sites": [["Cu", "4e", 0, 0.2146, 0.25], ["Al", "4e", 0, 0.8058, 0.25], ["Ge", "8f", 0.2113, 0.4176, 0.8081], ["S", "8f", 0.095, 0.096, 0.0898], ["S", "8f", 0.1283, 0.2684, 0.625], ["S", "8f", 0.1469, 0.4361, 0.0975]], "relaxed_in": "r²SCAN", "starting_structure": "a calculated one from the Alexandria database"}, "values": {"refractive_index_at_long_wavelengths": 2.46, "electronic_permittivity": 6.04, "refractive_index_at_589_nm": 2.67, "refractive_index_at_589_nm_by_polarisation": {"along c": 2.65, "along b": 2.66, "perpendicular to the bc plane": 2.7}, "birefringence_at_long_wavelengths": 0.033, "birefringence_at_589_nm": 0.044, "abbe_number": null, "onset_of_direct_absorption_at_1_per_μm_eV": 2.62, "onset_above_band_gap_eV": 0.19, "onset_of_direct_absorption_at_10_per_μm_eV": 2.78, "direct_absorption_at_589_nm_per_μm": 0, "efficiency_of_an_ideal_solar_cell_0.5_μm_thick_by_direct_absorption_percent": 9.9}, "ground_state": {"method": "r²SCAN", "program": "dft", "energy_above_hull_meV_per_atom": 95, "magnetic_order": "none"}, "notes_on_the_results": {"notes": ["Every transition is moved up by 0.83 eV, which makes the least direct gap 2.43 eV, as in HSE06. That is also its band gap.", "The transition across r²SCAN's least direct gap, at Γ, is forbidden or nearly so: its Kane energy 2|p|²/m is under 0.01 eV. The first transition at that point whose mean Kane energy is 1 eV or more lies 0.44 eV higher.", "Some polarisation reaches 1 per μm at 2.58 eV, and at 2.75 eV all of them do, a spread of 0.17 eV. The first polarisation lies along b and the last at 21° from c, 90° apart.", "Up to 9 eV, the mean ε₂, smoothed by 0.1 eV, has peaks of 4.5 at 3.2 eV and 7.8 at 7.8 eV.", "The mean index rises by 0.3026 from 656 to 486 nm, for an Abbe number of 5.5, which doesn't count, since the crystal absorbs at or near those wavelengths.", "Sunlight (AM1.5G) offers 7.1 mA/cm² above the band gap of 2.43 eV, of which a film 500 nm thick on a mirror, with no reflection at its front, absorbs 5.1. With only the radiative loss of a perfect absorber with that gap, a film's efficiency would be 9.9%."]}, "run_times": {"this_property": ["HSE06 single point with band energies (20 atoms, 24 k-points, bands at 3 k-points): 39 s on 16 vCPUs (AMD EPYC).", "r²SCAN single point with independent-particle optics (20 atoms, 45 k-points, 169 bands, k·p interpolation between the k-points): 84 s on 4 vCPUs (AMD EPYC).", "r²SCAN single point with independent-particle optics (20 atoms, 45 k-points, 1 k-point for the optics, 34 empty bands): 26 s on 4 vCPUs (AMD EPYC).", "Together these used 18 vCPU-minutes."]}}